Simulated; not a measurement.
{"formula": "Ca3Ga2Ge2", "space_group": "Immm", "property": "relaxed structure and formation energy", "method": {"name": "r²SCAN", "program": "dft", "known_error": "On alloys and other crystals with few anions or none in our tests, it missed measured formation enthalpies by 0.05 eV per atom and volumes by 1.5% on average. Its competing phases and elements may have used one too. Put on one zero, their energies agreed within 0.13 meV per atom in nine of ten, but about one magnetic run in fifty ended in another state."}, "notes": ["A learned potential took the relaxation's first steps, and DFT finished it. No distortion of lower symmetry was looked for, except any that an order of spins or orbitals brings, so the crystal may be unstable against one.", "The hull is built from a list of measured and predicted phases of these elements, in the same method. Most of those were relaxed by a learned potential and then loosely by DFT, which in a few left the potential's cell as it was.", "The states at the Fermi level are averaged over about 0.1 eV.", "A label such as Ca1 counts that element's sites, in the structure's order.", "The formation energy is relative to fcc Ca, α-Ga and diamond Ge.", "Our list of phases has no other structure of this formula, so none was compared."], "structure": {"cell": {"a": 4.078, "b": 4.516, "c": 18.233}, "sites": [["Ca", "2a", 0, 0, 0], ["Ca", "4j", 0.5, 0, 0.1837], ["Ga", "4i", 0, 0, 0.434], ["Ge", "4j", 0.5, 0, 0.3554]], "relaxed_in": "r²SCAN", "before_relaxation": {"source": "a calculated one from the Alexandria database", "space_group": "Immm", "cell": {"a": 4.11, "b": 4.525, "c": 18.405}, "sites": [["Ca", "2a", 0, 0, 0], ["Ca", "4j", 0.5, 0, 0.1841], ["Ga", "4i", 0, 0, 0.4337], ["Ge", "4j", 0.5, 0, 0.3543]]}}, "values": {"formation_energy_eV_per_atom": -0.706, "energy_above_hull_meV_per_atom": 0, "cohesive_energy_eV_per_atom": 3.52, "band_gap_eV": 0.0, "states_at_fermi_level_per_eV_per_atom": 0.24, "unenhanced_sommerfeld_coefficient_mJ_per_K2_per_mol_of_atoms": 0.56, "density_g_per_cm3": 4.01, "volume_Å3_per_atom": 23.98, "magnetic_order": "none", "dimensions_of_bonding": 3, "is_polar": false, "nearest_neighbours_Å": {"Ga–Ga": 2.41, "Ga–Ge": 2.49, "Ca–Ga": 3.12}, "neighbours": {"Ca1": "8 Ga at 3.27 Å, 4 Ge at 3.47 Å and 4 Ca at 3.92 Å", "Ca2": "2 Ga at 3.12 Å, 5 Ge (4 at 3.12 and 1 at 3.13 Å) and 6 Ca (4 at 3.89 and 2 at 3.92 Å)", "Ga": "1 Ga at 2.41 Å, 2 Ge at 2.49 Å and 6 Ca (2 at 3.12 and 4 at 3.27 Å)", "Ge": "2 Ga at 2.49 Å (110° apart) and 7 Ca (4 at 3.12, 1 at 3.13 and 2 at 3.47 Å)"}, "lowest_mixture_of_other_formulas": [{"formula": "CaGe", "space_group": "Cmcm", "share_of_atoms": 0.571, "formation_energy_eV_per_atom": -0.757, "structure_is_from": "the Materials Project"}, {"formula": "CaGa2", "space_group": "P6_3/mmc", "share_of_atoms": 0.429, "formation_energy_eV_per_atom": -0.601, "structure_is_from": "the Materials Project"}], "energy_above_that_mixture_meV_per_atom": -16}, "notes_on_the_results": {"notes": ["The relaxed crystal is itself among the listed phases, one built by analogy with a form of Ca₃Al₂Ge₂.", "No moments survive from a start with parallel spins.", "Its electrons could fill whole bands, but these overlap the next by at least 1.74 eV."]}, "run_times": {"relaxation_and_ground_state": ["The learned potential PET-MAD, first guess at the structure, which DFT may not use (7 atoms): 12 s on 4 vCPUs (AMD EPYC).", "r²SCAN single point, 4 runs (7 atoms): from 9 s (200 k-points, light settings) to 20 s (512 k-points) on 4 vCPUs (AMD EPYC), summing to 59 s.", "r²SCAN relaxation (7 atoms, 243 k-points, 5 steps): 9 s on 16 vCPUs (AMD EPYC).", "r²SCAN single point with band energies (7 atoms, 320 k-points, bands at 239 k-points): 16 s on 16 vCPUs (AMD EPYC).", "Together these used 11 vCPU-minutes."]}}